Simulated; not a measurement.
{"material": "amorphous As₁₉Si₁₈Se₄₅Te₁₈", "nominal_atomic_percent": {"As": 19.0, "Se": 45.0, "Si": 18.0, "Te": 18.0}, "how_its_cells_were_made": "A learned potential (a NEP) cooled 6 melts of about 100 atoms (starting temperature 1200 K) at 0.7 K/ps, under 0.3 GPa, and another, PET-MAD, annealed them. VASP, in r²SCAN+rVV10 without spin, then relaxed each glass's atoms and volume at 0 K. The melts were cooled under a load, which was chosen to bring six trial glasses near their measured densities. So fast a quench leaves more disorder than a real glass has, and the composition may really crystallise or unmix.", "cell": "Number 6 of 6. One cell's values scatter about the glass's.", "atoms_in_the_cell": {"As": 20, "Se": 46, "Si": 18, "Te": 18}, "structure": {"method": "A learned potential's quench, last relaxed in r²SCAN+rVV10 by our DFT code.", "cubic_cell_side_angstrom": 14.765, "positions_angstrom": {"As": [[11.81, 5.25, 2.78], [0.13, 5.47, 5.3], [12.22, 7.99, 4.5], [2.05, 8.76, 11.95], [8.38, 2.42, 3.68], [11.81, 0.63, 4.07], [6.3, 3.61, 9.78], [14.17, 9.47, 4.85], [10.56, 5.25, 14.17], [4.97, 8.19, 1.85], [8.58, 4.72, 12.6], [7.16, 8.54, 5.85], [2.94, 4.75, 7.98], [9.06, 6.45, 0.97], [0.85, 13.58, 12.34], [12.38, 5.39, 11.74], [3.03, 8.11, 0.26], [13.86, 4.02, 3.51], [3.83, 9.98, 3.24], [2.41, 13.27, 6.67]], "Se": [[4.19, 8.87, 13.1], [13.32, 4.73, 9.53], [6.39, 13.55, 9.87], [12.03, 14.2, 1.96], [10.52, 8.4, 1.19], [9.64, 4.33, 8.81], [13.48, 14.55, 12.89], [2.61, 0.53, 12.37], [5.69, 11.41, 2.38], [2.07, 10.85, 10.72], [5.89, 11.96, 6.33], [13.75, 8.94, 9.28], [11.09, 11.75, 14.45], [3.12, 3.52, 14.49], [14.59, 1.33, 9.58], [13.55, 10.43, 12.48], [13.78, 12.49, 9.26], [5.2, 0.34, 1.33], [9.29, 11.73, 3.05], [11.36, 2.23, 11.34], [9.75, 3.95, 5.0], [8.72, 11.17, 8.82], [7.12, 3.9, 2.28], [7.79, 11.2, 12.55], [0.61, 4.82, 1.83], [2.41, 7.73, 9.85], [3.22, 12.26, 14.57], [9.9, 13.76, 11.41], [5.08, 10.09, 9.17], [3.04, 2.73, 3.53], [7.72, 7.18, 3.91], [4.72, 8.32, 5.87], [5.71, 4.35, 5.76], [8.5, 14.04, 0.25], [7.83, 2.59, 13.4], [7.93, 1.45, 7.14], [5.31, 0.53, 5.19], [8.12, 6.84, 7.27], [2.77, 13.61, 3.34], [11.72, 1.87, 7.51], [0.81, 1.09, 0.91], [2.66, 13.79, 9.05], [4.25, 6.1, 2.84], [14.26, 6.76, 12.41], [14.7, 3.28, 12.74], [2.23, 10.84, 6.62]], "Si": [[11.18, 11.54, 4.35], [1.9, 2.96, 1.58], [4.25, 13.02, 1.66], [6.51, 11.72, 8.5], [13.57, 1.65, 11.6], [10.18, 12.98, 1.39], [4.43, 10.31, 6.99], [9.33, 12.69, 13.35], [6.23, 5.4, 3.78], [14.56, 10.71, 10.43], [11.59, 3.28, 9.3], [13.11, 8.46, 11.42], [1.58, 2.01, 13.72], [6.73, 2.32, 5.38], [4.08, 0.71, 3.28], [0.59, 14.0, 9.99], [9.71, 2.89, 7.03], [8.22, 12.43, 10.67]], "Te": [[5.33, 6.05, 10.19], [14.56, 13.52, 6.31], [10.82, 9.66, 6.0], [14.41, 0.88, 4.48], [2.08, 5.24, 10.41], [0.87, 3.47, 6.86], [10.82, 7.52, 11.35], [11.24, 3.3, 1.05], [1.95, 10.4, 1.31], [12.67, 7.07, 1.05], [12.69, 6.3, 6.49], [7.25, 6.66, 13.78], [13.28, 11.15, 3.04], [4.12, 2.52, 8.74], [5.68, 2.37, 12.0], [11.14, 13.55, 5.86], [1.16, 8.21, 3.37], [7.7, 7.37, 9.71]]}}, "density": {"method": "The volume that VASP's r²SCAN+rVV10 gave after the learned potential's quench.", "known_error": "It was about 4% under the measured density in 32 chalcogenide glasses and films.", "g_per_cm3": 4.09}, "thermal_conductivity": {"method": "Calculated by the harmonic theory of Allen and Feldman, in r²SCAN+rVV10 without spin, by our plane-wave PAW DFT code. That relaxed the cell's atoms again at its volume, to 0.003 eV/Å, and found its force constants by perturbation theory, at 300 eV and Γ. They were interpolated to 4×4×4 wavevectors, with the long-ranged forces of the Born charges. A mode's diffusivity sums its couplings to the others by the heat flux, and we gave that sum's delta function a Gaussian's standard deviation of 0.4 meV, which is four spacings of the lower half of the modes. The modes have Bose–Einstein statistics, and the structure is frozen at every temperature. Anharmonicity, the long free paths of sound waves, any electrons' heat and a film's interfaces are left out.", "known_error": "It usually reads low, and it failed its check on changes. For about 35 chalcogenide glasses and films at room temperature, it gave a median of about 0.75 of the measured value, and 0.6 to 1.15 for eight in ten. Most bulk selenides read about 0.7, as did Ge₂Sb₂Te₅, the best-measured film, while one laboratory's films and two Te-rich glasses mostly read high. It followed the changes among bulk Ge–Ga–Se glasses, but among like tellurides it did worse than assuming none. Other temperatures are unchecked, and many such glasses soften or crystallise below 600 K.", "at_300_k_w_per_m_k": 0.139, "along_x_y_and_z_at_300_k_w_per_m_k": [0.132, 0.131, 0.155], "by_temperature_w_per_m_k": {"100 K": 0.123, "150 K": 0.131, "200 K": 0.135, "250 K": 0.138, "300 K": 0.139, "400 K": 0.141, "500 K": 0.142, "600 K": 0.142}}, "dielectric_response": {"method": "Perturbation theory in r²SCAN+rVV10 by our DFT code, on one shifted k-point, with the ions' part from the harmonic modes at Γ. One soft mode can dominate that part in a cell.", "known_error": "These weren't checked against measurements, and defect levels in a quenched cell's gap can inflate them. In 99 chalcogenide cells the electronic constant was a median 6% above that of a method in VASP, and the static one 9%.", "electronic_dielectric_constant": 7.1, "static_dielectric_constant": 9.24, "mean_born_charges_e": {"As": 1.09, "Se": -1.23, "Si": 2.32, "Te": -0.39}}, "run_times": ["r²SCAN+rVV10 relaxation, perturbation theory with a field and Allen–Feldman sums in our DFT code (102 atoms): 1,297 s on 16 vCPUs (AMD EPYC)."]}